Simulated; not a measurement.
{"formula": "(NH4)2CrF5·6H2O", "space_group": "P-3c1", "property": "refractive index and optical absorption", "method": {"name": "r²SCAN+U+rVV10 by independent particles, moved to HSE06's gap, without excitons, local fields, phonons or spin–orbit coupling", "program": "dft", "known_error": "We have no test on magnets, and in our tests on 54 other crystals with direct gaps over 1.2 eV, it missed the refractive index measured below the gap by 3% on average."}, "notes": ["In a magnet one shift for all transitions is crude, and those within an ion's own shell, which colour many such crystals, are missing.", "The onsets share the error of HSE06's gap. In our tests on 44 magnetic insulators of 3d metals, HSE06 missed the measured gap, mostly an edge of absorption, by 0.7 eV on average, and was usually too wide.", "The remaining notes are on the crystal's structure and ground state.", "In our tests on oxides, the gap in r²SCAN with a U missed measured ones by 0.5 eV on average, and was about as often too wide as too narrow.", "r²SCAN+U+rVV10 can choose the wrong magnetic order, or give one to a crystal that really has none."], "caution": "The crystal's structure or ground state is in some doubt; see the notes after the results.", "values": {"refractive_index_at_long_wavelengths": 1.45, "electronic_permittivity": 2.11, "refractive_index_at_589_nm": 1.46, "refractive_index_at_589_nm_by_polarisation": {"across c": 1.45, "along c": 1.48}, "birefringence_at_long_wavelengths": 0.021, "birefringence_at_589_nm": 0.021, "abbe_number": 79, "onset_of_direct_absorption_at_1_per_μm_eV": 7.42, "onset_above_band_gap_eV": 1.42, "onset_of_direct_absorption_at_10_per_μm_eV": 7.51, "direct_absorption_at_589_nm_per_μm": 0, "efficiency_of_an_ideal_solar_cell_0.5_μm_thick_by_direct_absorption_percent": 0.0}, "structure": {"cell": {"a": 6.799, "c": 13.342}, "sites": [["N", "4d", "1/3", "2/3", 0.1744], ["H", "4d", "1/3", "2/3", 0.097], ["H", "12g", 0.115, 0.2564, 0.3452], ["H", "12g", 0.176, 0.4189, 0.9389], ["H", "12g", 0.2059, 0.5109, 0.2002], ["Cr", "2b", 0, 0, 0], ["O", "12g", 0.0743, 0.263, 0.9116], ["F", "4d", "1/3", "2/3", 0.47], ["F", "6f", 0.2684, 0, 0.25]], "relaxed_in": "r²SCAN+U+rVV10 (U = 1 eV on Cr)", "starting_structure": "a calculated one from the Materials Project"}, "ground_state": {"method": "r²SCAN+U+rVV10", "program": "dft", "energy_above_hull_meV_per_atom": 4, "magnetic_order": "ferromagnetic", "kind_of_order_is_decided_in_this_method": false}, "notes_on_the_results": {"notes": ["Every transition is moved up by 1.71 eV, which makes the least direct gap 6.01 eV, as in HSE06. That is also its band gap, to within 0.02 eV.", "The transition across r²SCAN+U+rVV10's least direct gap, at M, is forbidden or nearly so: its Kane energy 2|p|²/m is under 0.01 eV. The first transition at that point whose mean Kane energy is 1 eV or more lies 2.24 eV higher.", "Direct absorption that is under 1 per μm, but can still matter in a thick piece, begins at the least direct gap of 6.01 eV.", "The polarisations' onsets lie close together: their spread, from where one reaches 1 per μm to where all do, is 0.01 eV.", "Up to 13 eV, the mean ε₂, smoothed by 0.1 eV, has 5 peaks, of which the lowest in energy and the most prominent are 0.74 at 7.7 eV, 1.3 at 8.3 eV, 1.3 at 10.9 eV and 1.4 at 12.2 eV.", "The remaining notes are on the crystal's structure and ground state.", "The magnetic order is undecided, since the lowest states are too close to rank with confidence.", "The gap depends on the order: in r²SCAN+U+rVV10 and on the same k-points, another state, with opposed spins and no net moment, has a gap that is 0.07 eV wider."]}, "run_times": {"this_property": ["HSE06 single point with band energies (68 atoms, 18 k-points, bands at 2 k-points, spin-polarised): 71 s on 16 vCPUs (Intel Xeon).", "r²SCAN+U+rVV10 single point with independent-particle optics (68 atoms, 108 k-points, 272 bands, k·p interpolation between the k-points, spin-polarised): 2.4 min on 16 vCPUs (Intel Xeon).", "r²SCAN+U+rVV10 single point with independent-particle optics (68 atoms, 108 k-points, 1 k-point for the optics, 106 empty bands, spin-polarised): 93 s on 16 vCPUs (Intel Xeon).", "Together these used 82 vCPU-minutes."]}}